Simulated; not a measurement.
{"formula": "NpCl2F2", "space_group": "P-1", "property": "one free layer's structure and bands, and the energy to peel it off the crystal", "method": {"name": "r²SCAN+rVV10, with HSE06 for the gap that is marked so", "program": "dft", "known_error": "Layers with moments or a Hubbard U are all but untested against measurement, and in our tests of r²SCAN+rVV10 on others its exfoliation energies lay within the wide scatter of measurements for three crystals and 35% under the one measurement for a fourth, the gaps of 11 monolayers were on average a fifth narrower than tunnelling spectra give on a substrate (which itself narrows them), and the ionisation energies of three dichalcogenides were within 0.15 eV of the usual values on a substrate, so that with the narrow gaps their affinities came out 0.4 to 0.6 eV too large, while wide-gap BN's ionisation energy was 1.5 eV too small. Those tests were all without HSE06."}, "notes": ["Here k is in the reciprocal vectors of the layer's cell.", "The f electrons may fill other orbitals in each run in HSE06 or with spin–orbit coupling, which isn't checked, so those gaps are less sure.", "The layer's other figures leave out spin–orbit coupling.", "The free layer keeps the order of spins that it has within the crystal, and no other was tried.", "The shortest contact between the crystal's layers is Cl–F.", "The layer was relaxed with about 14 Å of vacuum between its images, keeping its symmetry, and wasn't tested for distortions or unstable vibrations. Its cell is converged to about 0.3% by its stress, with any steps made between relaxations in fixed cells.", "The space group and the ground state are the bulk crystal's, as are the sizes of the errors in the later notes, though their warnings about the method hold for the layer too.", "The remaining notes are on the crystal's structure and ground state.", "A partly filled 5f shell has several states in r²SCAN, and a calculation can end in one that is up to 0.1 eV per atom above the lowest, with another gap and another ranking of the magnetic orders. An order of the 5f electrons can distort a crystal far more here than it really does: in our tests it strained a cubic one by 3.5%.", "The ground state's moments on neptunium are the spins alone, without the orbital moments that spin–orbit coupling brings. The real moments on neptunium, and their order, may be quite different, or they may vanish.", "r²SCAN puts the filled 5f levels of neptunium too high and the empty ones too low, so the real gap may be much wider than r²SCAN's, as it was by 1.5 to 2 eV in our tests of three dioxides.", "With spin–orbit coupling a gap in r²SCAN+rVV10 is usually too narrow, so it needn't be nearer the real one than the gap without.", "r²SCAN+rVV10 can choose the wrong magnetic order, or give one to a crystal that really has none."], "caution": "Some of these results are doubtful; see the notes after them.", "structure": {"free_layer": {"layer_group_in_its_standard_setting": "c2/m11", "cell": {"a": 6.222, "b": 6.222, "gamma": 107.03}, "columns": ["element", "x", "y", "height_Å", "moment_within_its_sphere_μB"], "atoms": [["Np", 0.2839, 0.7161, -0.19, 2.61], ["Np", 0.7161, 0.2839, 0.19, -2.61], ["Cl", 0.0893, 0.9107, -1.757, -0.04], ["Cl", 0.5252, 0.4748, -1.656, 0.02], ["Cl", 0.4748, 0.5252, 1.656, -0.02], ["Cl", 0.9107, 0.0893, 1.757, 0.04], ["F", 0.0253, 0.3963, -1.035, 0.0], ["F", 0.6037, 0.9747, -1.035, 0.0], ["F", 0.3963, 0.0253, 1.035, 0.0], ["F", 0.9747, 0.6037, 1.035, 0.0]], "relaxed_in": "r²SCAN+rVV10"}, "bulk_crystal": {"cell": {"a": 6.192, "b": 6.228, "c": 6.298, "alpha": 108.99, "beta": 90.91, "gamma": 106.91}, "sites": [["Np", "2i", 0.2214, 0.2957, 0.0358], ["Cl", "2i", 0.0044, 0.6279, 0.2794], ["Cl", "2i", 0.4488, 0.1915, 0.297], ["F", "2i", 0.0834, 0.9126, 0.8252], ["F", "2i", 0.4921, 0.6696, 0.1692]], "relaxed_in": "r²SCAN+rVV10", "starting_structure": "a calculated one, made by putting other elements into a structure from the Materials Project or the Crystallography Open Database and relaxing it with the learned potential PET-OMat"}}, "values": {"exfoliation_energy_meV_per_Å2": 12.3, "exfoliation_energy_meV_per_atom": 45, "layer_band_gap_eV": 1.56, "layer_gap_is_direct": true, "layer_valence_top_at": "k = (0.5, −0.5)", "layer_conduction_bottom_at": "k = (0.5, −0.5)", "layer_band_gap_hse06_eV": 3.35, "layer_band_gap_with_spin_orbit_eV": 1.35, "layer_ionisation_energy_eV": 7.59, "layer_electron_affinity_eV": 6.04, "layer_magnetic_order": "antiferromagnetic", "layer_thickness_between_outermost_nuclei_Å": 3.51, "layer_strain_when_freed_percent": {"least": -0.2, "greatest": 0.5}, "layer_spacing_in_the_crystal_Å": 5.91, "shortest_contact_between_layers_Å": 3.17}, "ground_state": {"method": "r²SCAN+rVV10", "program": "dft", "energy_above_hull_meV_per_atom": 68, "magnetic_order": "antiferromagnetic"}, "notes_on_the_results": {"notes": ["Where the edges lie is less sure than the gap, since other valleys may come close.", "In HSE06, by the DFT code, at the same positions and without spin–orbit coupling, the layer's gap is 3.35 eV. That is from a start with the d or f orbitals filled another way, which ends 10 meV per atom below the usual start, with no atom moved. The crystal's gap in HSE06 is 3.30 eV.", "In the DFT code's r²SCAN+rVV10, the layer's gap is 1.35 eV with spin–orbit coupling and 1.56 eV without. The run with the coupling was started with the spins along the layer's normal.", "The layer keeps about the crystal's gap, which suggests that its f electrons fill the same orbitals. If they don't, the exfoliation energy may be far off.", "The remaining notes are on the crystal's structure and ground state.", "The crystal's relaxation began in space group C2/m with 10 atoms in the primitive cell, and didn't keep that symmetry."]}, "run_times": {"this_property": ["r²SCAN+rVV10 single point, 10 runs (20 atoms, spin-polarised): from 4.1 min to 14 min (both of those: 40 k-points) on 16 vCPUs, summing to 82 min.", "r²SCAN+rVV10 single point (10 atoms, 16 k-points, spin-polarised, cell with vacuum): 4.3 min on 4 vCPUs (Intel Xeon).", "r²SCAN+rVV10 relaxation in a fixed cell, 5 runs (20 atoms, 8 k-points, spin-polarised, cell with vacuum): from 6.8 min (5 steps) to 11 min (4 steps) on 16 vCPUs (AMD EPYC), summing to 43 min.", "r²SCAN+rVV10 relaxation in a fixed cell, with its SCF unconverged, 3 runs (20 atoms, 8 k-points, spin-polarised, cell with vacuum): 4.8 to 7.8 min each on 16 vCPUs, summing to 18 min.", "r²SCAN+rVV10 single point with band energies, 5 runs (10 atoms, spin-polarised, cell with vacuum): from 44 s (16 k-points, bands at 14 k-points) to 68 s (16 k-points, bands at 52 k-points) on 16 vCPUs (AMD EPYC), summing to 4.5 min.", "HSE06 single point, 2 runs (10 atoms, 12 k-points, spin-polarised, cell with vacuum): 3.2 to 3.9 min each on 32 vCPUs (Intel Xeon).", "PBEsol+U single point, 5 runs (10 atoms, spin-polarised): from 20 s to 1.8 min (both of those: 18 k-points) on 4 vCPUs (Intel Xeon), summing to 5.3 min.", "PBEsol+U search for the lowest filling of the orbitals, 2 runs (10 atoms, spin-polarised, light settings): 2.6 min (18 k-points) and 3.8 min (9 k-points, cell with vacuum) on 4 vCPUs (Intel Xeon).", "HSE06 single point with band energies, 2 runs (10 atoms, 36 k-points, bands at 2 k-points, spin-polarised): 4.0 to 6.4 min each on 16 vCPUs (AMD EPYC).", "r²SCAN+rVV10+SOC single point with band energies, 2 runs (10 atoms, 12 k-points, cell with vacuum): 2.2 min (with a search for the band edges over many further k-points) and 2.4 min (bands at 9 k-points) on 16 vCPUs (AMD EPYC).", "Together these used 48 vCPU-hours."]}}